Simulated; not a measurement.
{"molecule": "CrH", "what": "How chromium monohydride ionises, takes up an electron and breaks into ions, in the gas", "formula": "HCr", "about": "Each species is calculated as one molecule in vacuum, in its lowest form found. Molecules are chosen to fill series, and some have never been made.", "series": ["The ions of MH, in the gas", "The ions of CrX, in the gas", "Ions by the loss of H from MH, in the gas", "Ions by the loss of X from CrX, in the gas"], "method": {"program": "PySCF 2.15.1, with density fitting. Our own code converges most of its orbitals, by direct minimisation, moves the atoms, and does some of its sums in a faster order.", "structures": "Relaxed in ωB97X-D3(BJ) and def2-TZVP (def2-SVP on C and H past 12 atoms), with core potentials beyond Kr, and with diffuse s and p functions for an anion. Differences of its forces gave the harmonic vibrations. Hirshfeld's charges and spins rest on spherical, spin-restricted Hartree–Fock atoms in their ground configurations, with fractional fillings.", "search": "A neutral's shapes, conformers and spins were searched with the learned potential OrbMol-v2, and then with DFT. Each ion was relaxed in its likely spins, first in def2-SVP, from the neutral's structure, from forms that the potential proposed and, with up to 8 atoms, from stretched and bent ones. It's the lowest form that any start reached, even if its bonds changed. Other isomers weren't searched for, and may lie lower.", "energies": "Differences of single points on those structures, with all electrons and scalar relativity (X2C), in x2c-TZVPPall with diffuse s, p and d functions (on H, x2c-TZVPall with a diffuse s). Each electronic state is the lowest found in ωB97X-D3(BJ), and the other methods start from it. Open shells are unrestricted, and so is a singlet where that was found to lower it. The main method is ωB97M-V, whose VV10 term is added after convergence, and B2GP-PLYP is a double hybrid. Each species has the spin that is lowest in ωB97M-V, unless all three other functionals put another lower. PBE0, and r²SCAN more so, tend to spread a hole or an extra electron too widely, which makes such ions too stable. An anion counts only if it holds its electron, in ωB97M-V and at its own structure, since the energy of one that doesn't depends on the basis.", "CCSD(T)": "On BHandHLYP's determinant of the same state, in x2c-QZVPPall with diffuse s to f functions (on H, x2c-TZVPPall with diffuse s and p). The empty orbitals are cut to the natural ones with fillings over about 10⁻⁴, and MP2 adds the rest. The valence is correlated, with the outer core of groups 1 to 12 and the filled d shell of groups 13 and 14. It isn't extrapolated to a complete basis.", "shared_terms": "Every method's value includes the same spin–orbit shift, from two-component X2C with Boettger's screening, in a split-valence basis, with 30% exact and 70% non-collinear Slater exchange, whose spin part is scaled where a transition metal's spin would otherwise change. In tests that scaling itself lowered a state by up to 0.14 eV (2% of an ionisation energy), and which states had it isn't recorded. The shift can also miss much of a degenerate level's lowering, which matters most in small radicals of heavy metals. Adiabatic values and thresholds are for 0 K, with the same unscaled zero-point energies. Vertical ones have none. An affinity is positive where the anion lies below the neutral."}, "checks_against_measurements": ["On 24 measured vertical ionisation energies of transition metals' compounds (d⁰ and d¹⁰ halides and oxides, metallocenes and two carbonyls), ωB97M-V is off by a mean of 0.22 eV (2.3%), which passes the limit of 5% that was set beforehand, as do its trends. It had no case like this one, so this counts as unchecked.", "On 23 measured adiabatic ionisation energies of transition metals' compounds (small oxides, carbonyls, Cp compounds and three monofluorides), ωB97M-V is off by a mean of 0.22 eV (2.9%), which passes the limit of 5% that was set beforehand, as do its trends. It had no case like this one, so this counts as unchecked.", "On 36 measured adiabatic electron affinities of transition metals' compounds (mostly oxides and carbonyls, with only two halides), ωB97M-V is off by a mean of 0.20 eV (9.8%), which passes the limit of 12% that was set beforehand, as do its trends. It had no case like this one, so this counts as unchecked.", "On 14 measured vertical detachment energies (two thirds of them of metal halides' closed-shell anions), ωB97M-V is off by a mean of 0.13 eV (2.7%), but that is too few to judge. It gave no value for 1 more. Its mean signed error is -2.0%, and its largest is 0.22 eV. Its differences between related molecules are 17% off, and 5 of the 5 that are clearly not zero have the right sign. The other methods' mean errors are PBE0-D3(BJ) 11.1% on 14, r²SCAN-D4 15.0% on 14, B2GP-PLYP-D3(BJ) 5.4% on 14, CCSD(T) 1.2% on 14.", "On 16 measured thresholds of dissociative ionisation (of halomethanes, three hydrides and three carbonyls), ωB97M-V is off by a mean of 0.25 eV (2.1%), which passes the limit of 3% that was set beforehand, as do its trends. It had no case like this one, so this counts as unchecked.", "Vertical affinities and the other thresholds have no check of their own."], "check_of_the_search": "120 of these molecules, of up to 25 atoms, were drawn at random and calculated again from other starts, with twice the search. Of 63 main-group ones, 59 kept their ionisation energies and adiabatic affinity within 0.05 eV (about 0.5% of an ionisation energy), and in 1 a value changed by over 0.2 eV or only one search found the ion. Of 57 with a transition metal, 54 kept their ionisation energies and adiabatic affinity within 0.05 eV (about 0.5% of an ionisation energy), and in none a value changed by over 0.2 eV or only one search found the ion.", "check_in_a_second_code": "Psi4 1.11 repeated ωB97M-V's single points for 56 small molecules drawn at random, from its own first guess and with no search for the electronic state. Of 99 adiabatic ionisation energies and affinities, 88 agree within 0.02 eV (about 0.2% of an ionisation energy, or 1% of an affinity), and 9 differ by over 0.1 eV. In 8 of those Psi4's total energies are the higher, as they would be if it stopped in a higher state. The median difference is 0.3 meV. ", "doubts": ["Some of these results are doubtful; see the notes after them."], "ionisation": {"vertical_ionisation_energy": {"eV": {"ωB97M-V": 7.55, "PBE0-D3(BJ)": 7.77, "r²SCAN-D4": 7.94, "B2GP-PLYP-D3(BJ)": 7.63, "CCSD(T)": 7.61}, "agreement": "They agree on its sign, and span 0.39 eV (5% of ωB97M-V's).", "of_which_eV": {"spin–orbit": 0.0}}, "adiabatic_ionisation_energy": {"eV": {"ωB97M-V": 7.52, "PBE0-D3(BJ)": 7.75, "r²SCAN-D4": 7.93, "B2GP-PLYP-D3(BJ)": 7.6, "CCSD(T)": 7.58}, "agreement": "They agree on its sign, and span 0.41 eV (5% of ωB97M-V's).", "of_which_eV": {"zero-point": 0.01, "spin–orbit": 0.0}}, "the_ion's_relaxation_from_the_neutral's_structure_in_ωB97M-V_eV": -0.04, "the_orbital_that_is_emptied_in_ωB97M-V": {"percent_on": {"Cr 4s": 55, "Cr 3d": 38, "H 1s": 4}, "rms_radius_Å": 1.6, "without_that_electron_it_is_a": "quintet"}}, "attachment": {"vertical_electron_affinity": {"eV": {"ωB97M-V": 0.43, "PBE0-D3(BJ)": 0.35, "r²SCAN-D4": 0.36, "B2GP-PLYP-D3(BJ)": 0.36, "CCSD(T)": 0.49}, "agreement": "They agree on its sign, and span 0.14 eV (33% of ωB97M-V's).", "of_which_eV": {"spin–orbit": 0.0}}, "adiabatic_electron_affinity": {"eV": {"ωB97M-V": 0.46, "PBE0-D3(BJ)": 0.37, "r²SCAN-D4": 0.37, "B2GP-PLYP-D3(BJ)": 0.37, "CCSD(T)": 0.49}, "agreement": "They agree on its sign, and span 0.12 eV (26% of ωB97M-V's).", "of_which_eV": {"zero-point": 0.01, "spin–orbit": 0.0}}, "anion's_vertical_detachment_energy": {"eV": {"ωB97M-V": 0.48, "PBE0-D3(BJ)": 0.38, "r²SCAN-D4": 0.39, "B2GP-PLYP-D3(BJ)": 0.39, "CCSD(T)": 0.52}, "agreement": "They agree on its sign, and span 0.14 eV (29% of ωB97M-V's).", "of_which_eV": {"spin–orbit": 0.0}}, "the_ion's_relaxation_from_the_neutral's_structure_in_ωB97M-V_eV": -0.01, "the_extra_electron's_orbital_in_the_relaxed_anion_in_ωB97M-V": {"percent_on": {"Cr 4s": 63, "H 1s": 12, "beyond the free atoms' filled and partly filled shells": 23}, "rms_radius_Å": 2.9, "without_that_electron_it_is_a": "sextet"}}, "breaking": {"a_threshold_is": "The least energy that an electron has to bring, for two parts at rest in their lowest forms. An ion can appear later than that, since no barrier or rate of breaking is calculated, and attachment happens only at the molecule's resonances, which aren't calculated either. A negative threshold means that the step gives out energy. To break a bond into neutrals or an ion pair, an electron usually has to excite the molecule first, which can take several eV more than the energy given. Only the breaks that are listed were calculated, and another, such as one within a ligand or the loss of H2 or HX, may need less.", "breaks": [{"parts": [{"species": "Cr", "name": "chromium atom", "spins": {"Cr": "septet", "Cr⁺": "sextet", "Cr⁻": "sextet"}, "in_ωB97M-V_eV": {"adiabatic ionisation energy": 6.77, "adiabatic electron affinity": 0.56}}, {"species": "H", "name": "hydrogen atom", "spins": {"H": "doublet", "H⁺": "singlet", "H⁻": "singlet"}, "in_ωB97M-V_eV": {"adiabatic ionisation energy": 13.45, "adiabatic electron affinity": 0.76}}], "thresholds": [{"bond dissociation energy at 0 K": "CrH → Cr + H", "eV": {"ωB97M-V": 2.26, "PBE0-D3(BJ)": 2.07, "r²SCAN-D4": 2.15, "B2GP-PLYP-D3(BJ)": 2.13, "CCSD(T)": 2.22}, "agreement": "They agree on its sign, and span 0.19 eV (8% of ωB97M-V's).", "of_which_eV": {"zero-point": -0.1, "spin–orbit": 0.0}}, {"dissociative ionisation": "e⁻ + CrH → Cr⁺ + H + 2 e⁻", "eV": {"ωB97M-V": 9.02, "PBE0-D3(BJ)": 9.13, "r²SCAN-D4": 9.52, "B2GP-PLYP-D3(BJ)": 8.89, "CCSD(T)": 9.0}, "agreement": "They agree on its sign, and span 0.63 eV (7% of ωB97M-V's).", "of_which_eV": {"zero-point": -0.1, "spin–orbit": 0.0}, "dissociation_energy_of_CrH⁺_into_these_in_ωB97M-V_eV": 1.5}, {"dissociative ionisation": "e⁻ + CrH → Cr + H⁺ + 2 e⁻", "eV": {"ωB97M-V": 15.71, "PBE0-D3(BJ)": 15.71, "r²SCAN-D4": 15.75, "B2GP-PLYP-D3(BJ)": 15.7, "CCSD(T)": 15.83}, "agreement": "They agree on its sign, and span 0.13 eV (1% of ωB97M-V's).", "of_which_eV": {"zero-point": -0.1, "spin–orbit": 0.0}, "dissociation_energy_of_CrH⁺_into_these_in_ωB97M-V_eV": 8.19}, {"dissociative attachment": "e⁻ + CrH → Cr⁻ + H", "eV": {"ωB97M-V": 1.69, "PBE0-D3(BJ)": 1.75, "r²SCAN-D4": 1.82, "B2GP-PLYP-D3(BJ)": 1.66, "CCSD(T)": 1.59}, "agreement": "They agree on its sign, and span 0.23 eV (14% of ωB97M-V's).", "of_which_eV": {"zero-point": -0.1, "spin–orbit": 0.0}, "dissociation_energy_of_CrH⁻_into_these_in_ωB97M-V_eV": 2.15}, {"dissociative attachment": "e⁻ + CrH → Cr + H⁻", "eV": {"ωB97M-V": 1.49, "PBE0-D3(BJ)": 1.48, "r²SCAN-D4": 1.47, "B2GP-PLYP-D3(BJ)": 1.62, "CCSD(T)": 1.5}, "agreement": "They agree on its sign, and span 0.15 eV (10% of ωB97M-V's).", "of_which_eV": {"zero-point": -0.1, "spin–orbit": 0.0}, "dissociation_energy_of_CrH⁻_into_these_in_ωB97M-V_eV": 1.95}, {"ion pair": "e⁻ + CrH → Cr⁺ + H⁻ + e⁻", "eV": {"ωB97M-V": 8.26, "PBE0-D3(BJ)": 8.55, "r²SCAN-D4": 8.84, "B2GP-PLYP-D3(BJ)": 8.38, "CCSD(T)": 8.28}, "agreement": "They agree on its sign, and span 0.58 eV (7% of ωB97M-V's).", "of_which_eV": {"zero-point": -0.1, "spin–orbit": 0.0}}]}], "notes": ["In ωB97M-V the lowest dissociative ionisation here is e⁻ + CrH → Cr⁺ + H + 2 e⁻, at 9.02 eV. It's the lowest in the other methods too.", "In ωB97M-V the lowest dissociative attachment here is e⁻ + CrH → Cr + H⁻, at 1.49 eV. It's the lowest in the other methods too."]}, "structures": [{"species": "CrH", "spin": "sextet", "⟨S²⟩_in_ωB97M-V": 8.77, "spins_relaxed": ["doublet", "quartet", "sextet"], "starts_relaxed": {"by the learned potential": 22, "by DFT": 9}, "in_ωB97X-D3(BJ)": {"parts": [{"part": "Cr", "count": 1, "Hirshfeld_charge_e": 0.22, "Hirshfeld_spin": 5.02}, {"part": "H", "count": 1, "distances_Å": {"Cr–H": 1.672}, "Hirshfeld_charge_e": -0.22, "Hirshfeld_spin": -0.02}], "zero_point_energy_eV": 0.099, "harmonic_wavenumbers_cm⁻¹": "1596", "atoms_Å": "Cr 0.000 0.000 0.000; H -1.409 0.307 0.846"}}, {"species": "CrH⁺", "spin": "quintet", "⟨S²⟩_in_ωB97M-V": 6.11, "spins_relaxed": ["singlet", "triplet", "quintet", "septet"], "starts_relaxed": {"by DFT": 7}, "in_ωB97X-D3(BJ)": {"parts": [{"part": "Cr", "count": 1, "Hirshfeld_charge_e": 1.08, "Hirshfeld_spin": 4.11}, {"part": "H", "count": 1, "distances_Å": {"Cr–H": 1.596}, "Hirshfeld_charge_e": -0.08, "Hirshfeld_spin": -0.11}], "zero_point_energy_eV": 0.113, "harmonic_wavenumbers_cm⁻¹": "1818", "atoms_Å": "Cr 0.000 0.000 0.000; H -1.352 0.265 0.805"}}, {"species": "CrH⁻", "spin": "quintet", "⟨S²⟩_in_ωB97M-V": 6.61, "spins_relaxed": ["singlet", "triplet", "quintet", "septet"], "electronic_energies_of_other_low_spins_over_this_one_eV": {"septet": {"ωB97M-V": 0.13, "PBE0-D3(BJ)": -0.03, "r²SCAN-D4": -0.05, "B2GP-PLYP-D3(BJ)": 0.07}}, "starts_relaxed": {"by DFT": 10}, "in_ωB97X-D3(BJ)": {"parts": [{"part": "Cr", "count": 1, "Hirshfeld_charge_e": -0.7, "Hirshfeld_spin": 4.04}, {"part": "H", "count": 1, "distances_Å": {"Cr–H": 1.742}, "Hirshfeld_charge_e": -0.3, "Hirshfeld_spin": -0.04}], "zero_point_energy_eV": 0.086, "harmonic_wavenumbers_cm⁻¹": "1386", "atoms_Å": "Cr 0.000 0.000 0.000; H -1.476 0.290 0.879"}}], "notes_on_the_results": {"doubts": ["The methods disagree on the spin of CrH⁻: the septet is lower in PBE0-D3(BJ) and r²SCAN-D4, by up to 0.05 eV. The relaxed CrH⁻ is taken as the quintet in every method.", "In ωB97M-V, CrH⁻ is a mixture of spins (⟨S²⟩ is 6.61, against 6.00 for a pure quintet), and no energy is corrected for that.", "In ωB97M-V, CrH⁻ at the neutral's structure is a mixture of spins (⟨S²⟩ is 6.59, against 6.00 for a pure quintet), and no energy is corrected for that."]}, "run_times": ["search over shapes, conformers and spins, with the learned potential OrbMol-v2 (2 atoms): 10 s on 4 vCPUs (AMD EPYC).", "ωB97X-D3(BJ) relaxations of a neutral species, with its vibrations, and its single points in four functionals and with spin–orbit coupling, and its ions at that structure, its Hartree–Fock orbitals and its dipole in small fields, in PySCF, 3 runs (1 to 2 atoms): 6 to 88 s each on 4 vCPUs (AMD EPYC, Intel Xeon).", "CCSD(T) in a quadruple-zeta basis, in PySCF, 9 runs (1 to 2 atoms): 4 to 50 s each on 4 vCPUs (AMD EPYC).", "ωB97X-D3(BJ) relaxations of a cation, with its vibrations, and its single points in four functionals and with spin–orbit coupling, in PySCF, 3 runs (1 to 2 atoms): 4 to 42 s each on 4 vCPUs (AMD EPYC).", "ωB97X-D3(BJ) relaxations of an anion, with its vibrations, and its single points in four functionals and with spin–orbit coupling, in PySCF, 3 runs (1 to 2 atoms): 4 to 72 s each on 4 vCPUs (AMD EPYC)."]}